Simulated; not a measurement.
{"material": "amorphous BaHfO₃ on Ge", "family": "amorphous insulators on silicon, germanium and other cubic channels", "design": {"channel": "Ge", "host": "Ba", "guest": "Hf", "share": 0.5, "nitrogen": 0}, "what": "one periodic stack of amorphous BaHfO₃ and Ge(001), with two interfaces", "formula": "Ba23Hf23Ge88O85", "method": "A stack is periodic, with two abrupt interfaces on Ge(001), and has no native oxide, interlayer, hydrogen or fixed charge. The insulator has just enough extra anions to take the electrons of the faces' cut bonds. The insulator was melted and quenched between the faces by the learned potential PET-MAD, with every mass set to 25 u, under restraints that keep the channel whole, its back bonds free of anions, the anions apart and the film unpolarised. Then r²SCAN relaxed it for up to about eight steps at one k-point, with the channel's inner planes held, and lined up the two sides by the potentials at their atoms. The insulator's edges are medians over 6 cells of the glass alone, which PET-MAD quenched and r²SCAN relaxed. They are from PBE0 with 1/ε∞ of exact exchange, in one snapshot of PET-MAD's zero-point and 300 K vibrations. The channel's edges are HSE06's at r²SCAN's lattice, with the valence edge raised as spin–orbit coupling raises r²SCAN's. The code is our DFT code, but for the channel's lattice and spin–orbit shift and the glass's ε∞, which are VASP's.", "check_against_measurements": {"summary": "This method failed its check, against internal photoemission from one group on 12 channels and photoemission from seven groups on silicon. Between channels, a change in the insulator's conduction edge over the channel's valence edge was 0.68 eV off (root mean square), where 0.5 was allowed and predicting no change gives 0.70. A change of insulator was 0.69 eV off for electrons, against 0.64, and 0.87 for holes, against 0.92. Without silica, both were about twice as far off as predicting no change. Against internal photoemission, the conduction edges of insulators other than silica lay 0.5 eV too low on silicon, on average, and 0.5 eV too high on germanium. Barriers for holes were 0.7 eV too high on average, and Al₂O₃'s and HfO₂'s on silicon 0.9 to 2.3 eV too high. Nine of the alloy channels weren't compared, SiGe among them. The channel's gap, which the barrier for electrons subtracts, is unchecked, as are the density, the permittivity and the bonds.", "properties": {}}, "caveats": ["The potential feels no long-range field, and it sets where the ions near the interface end up, and so the interface's dipole. Melting eight pairs again in r²SCAN moved their mean barriers by up to 0.7 eV, and the standard errors leave that out.", "A stack has a gap if r²SCAN gives it over 0.3 eV at its one k-point. The others are averaged in, and the mean is unsound if they are the majority.", "By our own rule, a cell is partly crystallised if its cations' strongest Bragg peak is over half a perfect crystal's. Glassy ones have 0.15 to 0.4 of it, and some lie between.", "The hybrid's gaps of these glasses can miss those of real films by about 2 eV either way. Silica's is 9.9 eV against a measured 8.9 (Afanas'ev and Stesmans, 2000)."], "against_photoemission": "This very pair wasn't compared. In the check's HfO₂ on Ge, the insulator's conduction edge over the channel's valence edge is 0.52 eV above one group's measured value, and the barrier for holes is within 0.1 eV of what follows from that group's gap of the insulator. In the check's Hf₂La₂O₇ on Ge, the insulator's conduction edge over the channel's valence edge is 0.71 eV above one group's measured value, and the barrier for holes is 0.65 eV below what follows from that group's gap of the insulator. This design may miss by another amount.", "this_stack": {"electron_barrier_ev": 2.17, "hole_barrier_ev": 2.758, "r2scan_gap_at_one_k_point_ev": 0.692}, "mean_of_all_stacks": {"electron_barrier_ev": 2.449, "hole_barrier_ev": 2.478, "percent_with_a_gap": 90.0}, "partly_crystallised": false, "strongest_bragg_peak_of_the_cations": 0.215, "mean_atom_of_the_channel_faces": {"bonds_to_insulator_anions": 2.125, "bonds_to_insulator_cations": 0.0, "bonds_along_the_face": 0.0, "share_with_under_four_bonds": 0.0}, "largest_force_left_ev_angstrom": 0.114, "quench_ps": 13.8, "structure_from_learned_potential": {"lattice_angstrom": [[11.361, 0.0, 0.0], [0.0, 11.361, 0.0], [0.0, 0.0, 36.145]], "sites_fractional": [["Ge", 0.9804, 0.9874, 0.3981], ["Ge", 0.2681, 0.2714, 0.3935], ["Ge", 0.016, 0.5226, 0.3965], ["Ge", 0.2315, 0.7393, 0.3988], ["Ge", 0.5254, 0.0155, 0.3921], ["Ge", 0.7344, 0.236, 0.3964], ["Ge", 0.4922, 0.4993, 0.3875], ["Ge", 0.7682, 0.7767, 0.3994], ["Ge", 0.1204, 0.3796, 0.3558], ["Ge", 0.3772, 0.1238, 0.355], ["Ge", 0.1204, 0.8771, 0.3578], ["Ge", 0.3703, 0.6403, 0.3543], ["Ge", 0.6339, 0.3759, 0.354], ["Ge", 0.8738, 0.1247, 0.3565], ["Ge", 0.6362, 0.8769, 0.3544], ["Ge", 0.8752, 0.6348, 0.3578], ["Ge", 0.999, 0.2496, 0.3166], ["Ge", 0.2478, 0.9987, 0.3168], ["Ge", 0.0014, 0.7518, 0.3161], ["Ge", 0.2504, 0.5028, 0.3156], ["Ge", 0.5015, 0.2522, 0.3152], ["Ge", 0.7539, 0.0034, 0.3146], ["Ge", 0.504, 0.7558, 0.3156], ["Ge", 0.7562, 0.5057, 0.3162], ["Ge", 0.125, 0.125, 0.275], ["Ge", 0.375, 0.375, 0.275], ["Ge", 0.125, 0.625, 0.275], ["Ge", 0.375, 0.875, 0.275], ["Ge", 0.625, 0.125, 0.275], ["Ge", 0.875, 0.375, 0.275], ["Ge", 0.625, 0.625, 0.275], ["Ge", 0.875, 0.875, 0.275], ["Ge", 0.0, 0.0, 0.2357], ["Ge", 0.25, 0.25, 0.2357], ["Ge", 0.0, 0.5, 0.2357], ["Ge", 0.25, 0.75, 0.2357], ["Ge", 0.5, 0.0, 0.2357], ["Ge", 0.75, 0.25, 0.2357], ["Ge", 0.5, 0.5, 0.2357], ["Ge", 0.75, 0.75, 0.2357], ["Ge", 0.125, 0.375, 0.1964], ["Ge", 0.375, 0.125, 0.1964], ["Ge", 0.125, 0.875, 0.1964], ["Ge", 0.375, 0.625, 0.1964], ["Ge", 0.625, 0.375, 0.1964], ["Ge", 0.875, 0.125, 0.1964], ["Ge", 0.625, 0.875, 0.1964], ["Ge", 0.875, 0.625, 0.1964], ["Ge", 0.0, 0.25, 0.1572], ["Ge", 0.25, 0.0, 0.1572], ["Ge", 0.0, 0.75, 0.1572], ["Ge", 0.25, 0.5, 0.1572], ["Ge", 0.5, 0.25, 0.1572], ["Ge", 0.75, 0.0, 0.1572], ["Ge", 0.5, 0.75, 0.1572], ["Ge", 0.75, 0.5, 0.1572], ["Ge", 0.125, 0.125, 0.1179], ["Ge", 0.375, 0.375, 0.1179], ["Ge", 0.125, 0.625, 0.1179], ["Ge", 0.375, 0.875, 0.1179], ["Ge", 0.625, 0.125, 0.1179], ["Ge", 0.875, 0.375, 0.1179], ["Ge", 0.625, 0.625, 0.1179], ["Ge", 0.875, 0.875, 0.1179], ["Ge", 0.9989, 0.0036, 0.0764], ["Ge", 0.2425, 0.2568, 0.079], ["Ge", 0.0018, 0.498, 0.0758], ["Ge", 0.2499, 0.754, 0.0756], ["Ge", 0.4921, 0.0056, 0.0791], ["Ge", 0.7585, 0.2408, 0.0789], ["Ge", 0.4984, 0.5027, 0.0799], ["Ge", 0.7521, 0.7444, 0.0795], ["Ge", 0.1255, 0.3697, 0.034], ["Ge", 0.3623, 0.1311, 0.0409], ["Ge", 0.1231, 0.8791, 0.0344], ["Ge", 0.3871, 0.6324, 0.0384], ["Ge", 0.6201, 0.3648, 0.046], ["Ge", 0.8899, 0.1389, 0.0341], ["Ge", 0.6142, 0.8685, 0.0455], ["Ge", 0.8696, 0.6184, 0.0375], ["Ge", 0.0531, 0.2348, 0.977], ["Ge", 0.2489, 0.0191, 0.9957], ["Ge", 0.9679, 0.7719, 0.9981], ["Ge", 0.279, 0.4924, 0.0015], ["Ge", 0.4755, 0.2731, 0.0046], ["Ge", 0.7501, 0.9859, 0.0124], ["Ge", 0.534, 0.7365, 0.9975], ["Ge", 0.7414, 0.473, 0.0042], ["Ba", 0.7352, 0.4912, 0.835], ["O", 0.7002, 0.7166, 0.4377], ["Hf", 0.5517, 0.3786, 0.9213], ["O", 0.2921, 0.1721, 0.845], ["Ba", 0.4231, 0.6209, 0.6637], ["O", 0.2443, 0.2761, 0.9082], ["O", 0.0392, 0.1218, 0.8753], ["O", 0.8926, 0.5866, 0.5234], ["O", 0.4359, 0.8616, 0.851], ["O", 0.6198, 0.7527, 0.6397], ["O", 0.6058, 0.1737, 0.5557], ["Ba", 0.8051, 0.1845, 0.5768], ["O", 0.3123, 0.5142, 0.4895], ["Ba", 0.5312, 0.4023, 0.5541], ["O", 0.1863, 0.9529, 0.8628], ["O", 0.2687, 0.7816, 0.4438], ["O", 0.5332, 0.5959, 0.7323], ["Hf", 0.9377, 0.6845, 0.9022], ["Hf", 0.1449, 0.3753, 0.6789], ["O", 0.9678, 0.8495, 0.8826], ["O", 0.5174, 0.266, 0.8766], ["Hf", 0.1807, 0.8206, 0.734], ["O", 0.2082, 0.4358, 0.8578], ["O", 0.9979, 0.4702, 0.6782], ["Hf", 0.4226, 0.0329, 0.8437], ["O", 0.3313, 0.2783, 0.5609], ["Ba", 0.4496, 0.621, 0.8515], ["O", 0.392, 0.4454, 0.9037], ["O", 0.9159, 0.6236, 0.8471], ["O", 0.6172, 0.69, 0.807], ["O", 0.6088, 0.532, 0.8951], ["O", 0.7673, 0.2681, 0.8254], ["O", 0.9422, 0.3722, 0.8757], ["O", 0.3862, 0.3865, 0.9845], ["O", 0.2949, 0.7562, 0.773], ["O", 0.737, 0.4451, 0.677], ["O", 0.9756, 0.4794, 0.4413], ["O", 0.2593, 0.2663, 0.4436], ["O", 0.5081, 0.5244, 0.436], ["Ba", 0.2763, 0.0093, 0.4611], ["O", 0.6436, 0.0252, 0.6589], ["O", 0.9313, 0.5617, 0.6089], ["O", 0.2528, 0.7052, 0.8588], ["O", 0.9856, 0.096, 0.803], ["Hf", 0.2637, 0.8331, 0.8224], ["O", 0.1142, 0.4725, 0.5542], ["O", 0.9162, 0.3153, 0.5299], ["O", 0.8571, 0.8851, 0.991], ["O", 0.5818, 0.079, 0.825], ["Hf", 0.3575, 0.3332, 0.8575], ["O", 0.8187, 0.611, 0.7677], ["O", 0.6535, 0.0154, 0.9739], ["O", 0.1329, 0.6205, 0.4113], ["Ba", 0.9957, 0.2648, 0.4655], ["O", 0.6065, 0.6082, 0.5241], ["O", 0.8219, 0.0706, 0.8581], ["O", 0.9328, 0.1968, 0.9477], ["O", 0.7826, 0.2811, 0.4396], ["Hf", 0.8783, 0.3656, 0.9296], ["O", 0.0675, 0.3708, 0.9473], ["O", 0.148, 0.9845, 0.7238], ["Hf", 0.937, 0.2248, 0.8395], ["O", 0.8465, 0.3777, 0.9851], ["Hf", 0.8567, 0.4257, 0.6408], ["Ba", 0.7214, 0.671, 0.5774], ["Ba", 0.3265, 0.5339, 0.7606], ["Ba", 0.4231, 0.0777, 0.5737], ["O", 0.6183, 0.0385, 0.8997], ["O", 0.2805, 0.459, 0.6971], ["O", 0.8081, 0.1807, 0.7265], ["Ba", 0.0151, 0.6999, 0.6621], ["Hf", 0.6581, 0.6836, 0.7546], ["O", 0.3758, 0.0469, 0.902], ["Hf", 0.0065, 0.9543, 0.8395], ["Hf", 0.0509, 0.494, 0.8411], ["O", 0.1663, 0.3147, 0.6285], ["O", 0.3801, 0.3868, 0.399], ["O", 0.6818, 0.8355, 0.7274], ["Hf", 0.9368, 0.4669, 0.5577], ["O", 0.6198, 0.133, 0.4092], ["O", 0.0775, 0.5681, 0.8977], ["O", 0.5164, 0.7353, 0.9478], ["Ba", 0.8559, 0.9962, 0.927], ["Ba", 0.1858, 0.1432, 0.7701], ["O", 0.0127, 0.7492, 0.9517], ["O", 0.4791, 0.9593, 0.4342], ["Hf", 0.9586, 0.7132, 0.7871], ["Ba", 0.2512, 0.784, 0.9228], ["Ba", 0.9688, 0.083, 0.6841], ["O", 0.6753, 0.6615, 0.9934], ["O", 0.0938, 0.2618, 0.7155], ["Ba", 0.7628, 0.0376, 0.7731], ["O", 0.244, 0.5604, 0.9585], ["O", 0.8748, 0.8827, 0.4166], ["Ba", 0.4915, 0.7327, 0.4748], ["O", 0.2312, 0.7456, 0.6889], ["O", 0.8692, 0.2516, 0.6426], ["Hf", 0.1976, 0.4483, 0.917], ["O", 0.0948, 0.849, 0.8029], ["O", 0.3626, 0.5, 0.6032], ["O", 0.0102, 0.3518, 0.8078], ["O", 0.3318, 0.9911, 0.8], ["Hf", 0.2065, 0.1143, 0.8939], ["O", 0.4219, 0.4194, 0.8164], ["O", 0.7761, 0.4131, 0.5883], ["O", 0.162, 0.1056, 0.9602], ["Hf", 0.6736, 0.1724, 0.8637], ["Ba", 0.5905, 0.1143, 0.4858], ["Hf", 0.2404, 0.3964, 0.5854], ["Ba", 0.1153, 0.61, 0.4878], ["Hf", 0.5096, 0.0502, 0.9422], ["O", 0.081, 0.5866, 0.7957], ["Ba", 0.8995, 0.3851, 0.7404], ["O", 0.509, 0.3228, 0.4868], ["O", 0.7649, 0.7547, 0.91], ["O", 0.873, 0.8587, 0.8088], ["Hf", 0.674, 0.6324, 0.9363], ["Hf", 0.3889, 0.4008, 0.4596], ["O", 0.0195, 0.749, 0.7366], ["Ba", 0.7387, 0.5121, 0.4716], ["O", 0.7212, 0.3007, 0.9072], ["O", 0.514, 0.2229, 0.9573], ["O", 0.8677, 0.8728, 0.6608], ["O", 0.0475, 0.0575, 0.4353], ["Ba", 0.6851, 0.8555, 0.8513], ["O", 0.6369, 0.4638, 0.9634], ["O", 0.8394, 0.5468, 0.9276], ["O", 0.4149, 0.9948, 0.5129], ["Ba", 0.6562, 0.2316, 0.6808], ["O", 0.3727, 0.9607, 0.9707], ["Hf", 0.6987, 0.8691, 0.6708]]}, "structure_after_r2scan": {"lattice_angstrom": [[11.361, 0.0, 0.0], [0.0, 11.361, 0.0], [0.0, 0.0, 36.145]], "sites_fractional": [["Ge", 0.9832, 0.9822, 0.3962], ["Ge", 0.2697, 0.2692, 0.3909], ["Ge", 0.0194, 0.5195, 0.3938], ["Ge", 0.234, 0.736, 0.3967], ["Ge", 0.5246, 0.0148, 0.3898], ["Ge", 0.736, 0.232, 0.3941], ["Ge", 0.4948, 0.4931, 0.3855], ["Ge", 0.7692, 0.7732, 0.3966], ["Ge", 0.1218, 0.3761, 0.3541], ["Ge", 0.3766, 0.1217, 0.3537], ["Ge", 0.1227, 0.8738, 0.3564], ["Ge", 0.3749, 0.637, 0.3537], ["Ge", 0.6359, 0.3732, 0.3526], ["Ge", 0.8758, 0.1211, 0.3555], ["Ge", 0.6356, 0.8758, 0.3532], ["Ge", 0.8767, 0.6314, 0.3564], ["Ge", 0.9983, 0.2479, 0.3152], ["Ge", 0.2476, 0.9978, 0.3153], ["Ge", 0.0015, 0.7504, 0.3149], ["Ge", 0.2516, 0.5023, 0.315], ["Ge", 0.501, 0.2512, 0.3144], ["Ge", 0.7535, 0.0023, 0.3136], ["Ge", 0.5041, 0.755, 0.3144], ["Ge", 0.756, 0.5045, 0.3148], ["Ge", 0.125, 0.125, 0.275], ["Ge", 0.375, 0.375, 0.275], ["Ge", 0.125, 0.625, 0.275], ["Ge", 0.375, 0.875, 0.275], ["Ge", 0.625, 0.125, 0.275], ["Ge", 0.875, 0.375, 0.275], ["Ge", 0.625, 0.625, 0.275], ["Ge", 0.875, 0.875, 0.275], ["Ge", 0.0, 0.0, 0.2357], ["Ge", 0.25, 0.25, 0.2357], ["Ge", 0.0, 0.5, 0.2357], ["Ge", 0.25, 0.75, 0.2357], ["Ge", 0.5, 0.0, 0.2357], ["Ge", 0.75, 0.25, 0.2357], ["Ge", 0.5, 0.5, 0.2357], ["Ge", 0.75, 0.75, 0.2357], ["Ge", 0.125, 0.375, 0.1964], ["Ge", 0.375, 0.125, 0.1964], ["Ge", 0.125, 0.875, 0.1964], ["Ge", 0.375, 0.625, 0.1964], ["Ge", 0.625, 0.375, 0.1964], ["Ge", 0.875, 0.125, 0.1964], ["Ge", 0.625, 0.875, 0.1964], ["Ge", 0.875, 0.625, 0.1964], ["Ge", 0.0, 0.25, 0.1572], ["Ge", 0.25, 0.0, 0.1572], ["Ge", 0.0, 0.75, 0.1572], ["Ge", 0.25, 0.5, 0.1572], ["Ge", 0.5, 0.25, 0.1572], ["Ge", 0.75, 0.0, 0.1572], ["Ge", 0.5, 0.75, 0.1572], ["Ge", 0.75, 0.5, 0.1572], ["Ge", 0.125, 0.125, 0.1179], ["Ge", 0.375, 0.375, 0.1179], ["Ge", 0.125, 0.625, 0.1179], ["Ge", 0.375, 0.875, 0.1179], ["Ge", 0.625, 0.125, 0.1179], ["Ge", 0.875, 0.375, 0.1179], ["Ge", 0.625, 0.625, 0.1179], ["Ge", 0.875, 0.875, 0.1179], ["Ge", 0.9966, 0.0043, 0.0761], ["Ge", 0.243, 0.2567, 0.0785], ["Ge", 0.0018, 0.4974, 0.076], ["Ge", 0.2485, 0.7553, 0.0757], ["Ge", 0.4929, 0.0027, 0.079], ["Ge", 0.756, 0.2443, 0.0778], ["Ge", 0.4971, 0.5021, 0.0799], ["Ge", 0.7533, 0.7431, 0.0795], ["Ge", 0.122, 0.3683, 0.0331], ["Ge", 0.3649, 0.1304, 0.0403], ["Ge", 0.1189, 0.8789, 0.0337], ["Ge", 0.3833, 0.6303, 0.0381], ["Ge", 0.6177, 0.3681, 0.0437], ["Ge", 0.8859, 0.1376, 0.0328], ["Ge", 0.6153, 0.8659, 0.0448], ["Ge", 0.8696, 0.6162, 0.0374], ["Ge", 0.0396, 0.2343, 0.9778], ["Ge", 0.2424, 0.0233, 0.9962], ["Ge", 0.9611, 0.7722, 0.9974], ["Ge", 0.2729, 0.4907, 0.0014], ["Ge", 0.4716, 0.2741, 0.003], ["Ge", 0.7451, 0.9857, 0.0108], ["Ge", 0.5348, 0.7292, 0.9981], ["Ge", 0.7307, 0.4852, 0.0026], ["Ba", 0.7265, 0.4899, 0.8318], ["O", 0.7009, 0.7117, 0.4347], ["Hf", 0.5432, 0.3757, 0.9187], ["O", 0.2811, 0.17, 0.8434], ["Ba", 0.4284, 0.6145, 0.6599], ["O", 0.2291, 0.2752, 0.9057], ["O", 0.0276, 0.1195, 0.8736], ["O", 0.9078, 0.5751, 0.5202], ["O", 0.43, 0.861, 0.8504], ["O", 0.6242, 0.7432, 0.6361], ["O", 0.6221, 0.1629, 0.5519], ["Ba", 0.8227, 0.1745, 0.5735], ["O", 0.3234, 0.5112, 0.4864], ["Ba", 0.5437, 0.3897, 0.5507], ["O", 0.175, 0.9527, 0.861], ["O", 0.2702, 0.777, 0.4419], ["O", 0.5321, 0.5914, 0.7279], ["Hf", 0.9272, 0.6834, 0.9005], ["Hf", 0.1506, 0.3682, 0.676], ["O", 0.9564, 0.8489, 0.8811], ["O", 0.5076, 0.2632, 0.8733], ["Hf", 0.1736, 0.8149, 0.7346], ["O", 0.2, 0.4384, 0.8565], ["O", 0.0041, 0.4632, 0.6756], ["Hf", 0.4163, 0.0321, 0.8433], ["O", 0.3453, 0.2635, 0.5603], ["Ba", 0.4365, 0.6178, 0.8482], ["O", 0.3822, 0.4413, 0.9022], ["O", 0.9078, 0.6228, 0.8449], ["O", 0.6057, 0.6878, 0.8031], ["O", 0.5976, 0.5306, 0.8914], ["O", 0.7581, 0.2659, 0.8231], ["O", 0.9343, 0.3698, 0.8737], ["O", 0.3756, 0.3823, 0.9839], ["O", 0.2887, 0.7512, 0.7737], ["O", 0.7441, 0.4374, 0.672], ["O", 0.9806, 0.4745, 0.4384], ["O", 0.26, 0.2616, 0.4407], ["O", 0.5167, 0.5128, 0.4338], ["Ba", 0.2818, 0.0019, 0.4615], ["O", 0.6383, 0.0171, 0.653], ["O", 0.9421, 0.554, 0.6055], ["O", 0.2458, 0.7079, 0.8599], ["O", 0.9773, 0.0936, 0.801], ["Hf", 0.2554, 0.8333, 0.8224], ["O", 0.1294, 0.464, 0.551], ["O", 0.9349, 0.3036, 0.5274], ["O", 0.8485, 0.8822, 0.989], ["O", 0.5735, 0.0764, 0.8226], ["Hf", 0.346, 0.3317, 0.8559], ["O", 0.8111, 0.6062, 0.7654], ["O", 0.6454, 0.0145, 0.9726], ["O", 0.1357, 0.6173, 0.4082], ["Ba", 0.0022, 0.258, 0.4619], ["O", 0.6185, 0.5965, 0.521], ["O", 0.8117, 0.0676, 0.8558], ["O", 0.9215, 0.1975, 0.9469], ["O", 0.7866, 0.2759, 0.4372], ["Hf", 0.8693, 0.3647, 0.9282], ["O", 0.0579, 0.3695, 0.9475], ["O", 0.1468, 0.9791, 0.7236], ["Hf", 0.9277, 0.2224, 0.8376], ["O", 0.8349, 0.39, 0.9823], ["Hf", 0.8669, 0.4157, 0.6373], ["Ba", 0.7321, 0.6564, 0.5753], ["Ba", 0.3254, 0.5336, 0.7565], ["Ba", 0.4434, 0.063, 0.5729], ["O", 0.6059, 0.0378, 0.8978], ["O", 0.2863, 0.4519, 0.6936], ["O", 0.8072, 0.1748, 0.7231], ["Ba", 0.0132, 0.694, 0.6612], ["Hf", 0.6532, 0.6813, 0.7512], ["O", 0.3651, 0.0479, 0.9011], ["Hf", 0.9955, 0.9514, 0.8375], ["Hf", 0.0421, 0.4914, 0.8397], ["O", 0.1725, 0.3094, 0.6254], ["O", 0.3814, 0.383, 0.3965], ["O", 0.6792, 0.8319, 0.7233], ["Hf", 0.9522, 0.4568, 0.5548], ["O", 0.6196, 0.1315, 0.4065], ["O", 0.0667, 0.5663, 0.8968], ["O", 0.5135, 0.7346, 0.9489], ["Ba", 0.8446, 0.9966, 0.9253], ["Ba", 0.1812, 0.1419, 0.7696], ["O", 0.002, 0.7464, 0.9506], ["O", 0.4779, 0.9586, 0.4318], ["Hf", 0.9502, 0.7088, 0.7857], ["Ba", 0.2409, 0.7801, 0.9245], ["Ba", 0.9716, 0.0745, 0.6832], ["O", 0.675, 0.648, 0.9914], ["O", 0.0974, 0.2564, 0.7129], ["Ba", 0.7546, 0.0352, 0.7707], ["O", 0.2368, 0.5568, 0.9581], ["O", 0.876, 0.8784, 0.4137], ["Ba", 0.4936, 0.7216, 0.4744], ["O", 0.2248, 0.7367, 0.6901], ["O", 0.8779, 0.242, 0.6401], ["Hf", 0.1869, 0.4468, 0.9163], ["O", 0.0862, 0.8427, 0.8019], ["O", 0.3765, 0.4887, 0.6004], ["O", 0.0043, 0.3479, 0.8061], ["O", 0.3258, 0.9888, 0.7995], ["Hf", 0.1958, 0.1129, 0.8917], ["O", 0.4074, 0.4141, 0.8135], ["O", 0.7903, 0.4018, 0.5844], ["O", 0.1502, 0.1102, 0.9625], ["Hf", 0.6644, 0.1704, 0.8613], ["Ba", 0.5979, 0.104, 0.483], ["Hf", 0.2538, 0.3854, 0.5827], ["Ba", 0.1241, 0.6041, 0.4849], ["Hf", 0.5, 0.0486, 0.9413], ["O", 0.072, 0.5815, 0.7935], ["Ba", 0.9006, 0.3799, 0.7372], ["O", 0.5082, 0.3079, 0.4845], ["O", 0.7533, 0.7524, 0.9072], ["O", 0.8636, 0.8566, 0.8066], ["Hf", 0.6631, 0.628, 0.9328], ["Hf", 0.3939, 0.3924, 0.457], ["O", 0.0101, 0.7465, 0.7352], ["Ba", 0.7497, 0.5087, 0.4682], ["O", 0.7134, 0.2981, 0.9046], ["O", 0.5064, 0.2218, 0.9554], ["O", 0.8664, 0.8698, 0.6567], ["O", 0.0512, 0.0482, 0.4339], ["Ba", 0.6749, 0.8526, 0.8487], ["O", 0.6225, 0.4613, 0.9602], ["O", 0.828, 0.5459, 0.9241], ["O", 0.4287, 0.9736, 0.5118], ["Ba", 0.66, 0.2234, 0.6755], ["O", 0.3593, 0.9613, 0.969], ["Hf", 0.6974, 0.8641, 0.6667]]}, "definitions": "The barrier for holes is the channel's valence edge less the insulator's, and that for electrons is the insulator's conduction edge less the channel's. By our own rule, the glass's valence edge passes over one filled level for every 20 anions, which in oxides usually puts it 0.2 to 0.7 eV under the highest, and with nitrogen can put it further. Its conduction edge passes over up to as many empty levels that are spread over fewer than ten atoms.", "run_times": ["r²SCAN and HSE06 on the channel's crystal in our DFT code (8 atoms): 44 s on 16 vCPUs (Intel Xeon).", "melt, quench and vibrations of the glass with PET-MAD, 6 runs (95 atoms): 847 to 1,868 s each on 4 vCPUs (AMD EPYC, Intel Xeon).", "r²SCAN relaxation of the glass in our DFT code, 6 runs (95 atoms): 130 to 1,600 s each on 16 vCPUs (AMD EPYC, Intel Xeon).", "levels of the glass in our DFT code, once with HSE06 and twice with dielectric-dependent PBE0, 6 runs (95 atoms): 449 to 1,434 s each on 16 vCPUs (AMD EPYC, Intel Xeon).", "melt and quench of the insulator on the channel with PET-MAD, 10 runs (219 atoms): 975 to 1,292 s each on 16 vCPUs (AMD EPYC).", "r²SCAN relaxation of the stack in our DFT code, 10 runs (219 atoms): 273 to 597 s each on 16 vCPUs (AMD EPYC)."]}